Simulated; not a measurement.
{"formula": "Y5CuIn4", "space_group": "P4/mmm", "property": "relaxed structure and formation energy", "method": {"name": "r²SCAN", "program": "dft", "known_error": "On alloys and other crystals with few anions or none in our tests, it missed measured formation enthalpies by 0.05 eV per atom and volumes by 1.5% on average. Its competing phases and elements may have used any of our builds. Put on one zero, their energies agreed within 0.13 meV per atom in nine of ten, but about one magnetic run in fifty ended in another state."}, "notes": ["A learned potential took the relaxation's first steps, and DFT finished it. No distortion of lower symmetry was looked for, except any that an order of spins or orbitals brings, so the crystal may be unstable against one.", "The hull is built from a list of measured and predicted phases of these elements, in the same method. Most of those were relaxed by a learned potential and then loosely by DFT, which in a few left the potential's cell as it was.", "In our tests the cohesive energies of 22 transition metals missed by 0.4 eV per atom on average, and a compound carries its elements' errors in proportion.", "The states at the Fermi level are averaged over about 0.1 eV.", "A label such as Y1 counts that element's sites, in the structure's order.", "The formation energy is relative to hcp Y (ferromagnetic in r²SCAN, unlike the real metal; the moments lower that metal by about 40 meV per Y atom), fcc Cu and tetragonal In.", "Our list of phases has no other structure of this formula, so none was compared."], "caution": "Some of these results are doubtful; see the notes after them.", "structure": {"cell": {"a": 3.522, "c": 20.414}, "sites": [["Y", "1a", 0, 0, 0], ["Y", "2g", 0, 0, 0.2092], ["Y", "2g", 0, 0, 0.4175], ["Cu", "1d", 0.5, 0.5, 0.5], ["In", "2h", 0.5, 0.5, 0.1049], ["In", "2h", 0.5, 0.5, 0.3141]], "relaxed_in": "r²SCAN", "before_relaxation": {"source": "a calculated one from the Alexandria database", "space_group": "P4/mmm", "cell": {"a": 3.558, "c": 20.276}, "sites": [["Y", "1a", 0, 0, 0], ["Y", "2g", 0, 0, 0.2084], ["Y", "2g", 0, 0, 0.4158], ["Cu", "1d", 0.5, 0.5, 0.5], ["In", "2h", 0.5, 0.5, 0.1043], ["In", "2h", 0.5, 0.5, 0.3125]]}}, "values": {"formation_energy_eV_per_atom": -0.536, "energy_above_hull_meV_per_atom": 34, "cohesive_energy_eV_per_atom": 3.94, "band_gap_eV": 0.0, "states_at_fermi_level_per_eV_per_atom": 0.58, "unenhanced_sommerfeld_coefficient_mJ_per_K2_per_mol_of_atoms": 1.37, "density_g_per_cm3": 6.34, "volume_Å3_per_atom": 25.32, "magnetic_order": "antiferromagnetic", "kind_of_order_is_decided_in_this_method": false, "net_moment_μB_per_formula_unit": 0.0, "dimensions_of_bonding": 3, "is_polar": false, "nearest_neighbours_Å": {"Y–Cu": 3.01, "Y–In": 3.27}, "neighbours": {"Y1": "8 In at 3.28 Å and 4 Y at 3.52 Å [cuboctahedron]", "Y2": "8 In at 3.28 Å and 4 Y at 3.52 Å [cuboctahedron]", "Y3": "4 Cu at 3.01 Å, 4 In at 3.27 Å and 5 Y (1 at 3.37 and 4 at 3.52 Å)", "Cu": "8 Y at 3.01 Å and 4 Cu at 3.52 Å", "In1": "8 Y at 3.28 Å and 4 In at 3.52 Å [cuboctahedron]", "In2": "8 Y (4 at 3.27 and 4 at 3.28 Å) and 4 In at 3.52 Å"}, "shortest_distances_of_other_pairs_Å": {"Cu–In": 3.8}, "lowest_mixture_of_other_formulas": [{"formula": "Y3In2", "space_group": "I4/mcm", "share_of_atoms": 0.5, "formation_energy_eV_per_atom": -0.592, "structure_is_by_analogy": true}, {"formula": "YCuIn", "space_group": "P-62m", "share_of_atoms": 0.3, "formation_energy_eV_per_atom": -0.5, "structure_is_from": "the Materials Project"}, {"formula": "YIn", "space_group": "Cmcm", "share_of_atoms": 0.2, "formation_energy_eV_per_atom": -0.621, "structure_is_by_analogy": true}], "energy_above_that_mixture_meV_per_atom": 34}, "notes_on_the_results": {"notes": ["The YIn in the mixture lies 17 meV per atom below a measured form, which is in space group Pm-3m (COD 1539397).", "The relaxed crystal is itself among the listed phases, one from Alexandria.", "The magnetic order is undecided, since the lowest states are too close to rank with confidence. DFT often gives a metal weak moments that the real one lacks, so this one's may not be real."]}, "run_times": {"relaxation_and_ground_state": ["The learned potential PET-MAD, first guess at the structure, which DFT may not use (10 atoms): 14 s on 4 vCPUs (Intel Xeon).", "r²SCAN single point, 8 runs (10 atoms): from 9 s (128 k-points, light settings) to 30 s (162 k-points, spin-polarised, light settings) on 4 vCPUs (AMD EPYC), summing to 2.6 min.", "r²SCAN single point, 12 runs (spin-polarised): from 14 s (20 atoms, 64 k-points, light settings) to 38 s (20 atoms, 98 k-points, light settings) on 16 vCPUs (AMD EPYC), summing to 3.9 min.", "r²SCAN relaxation, 3 runs (spin-polarised): from 16 s (10 atoms, 144 k-points, 4 steps) to 54 s (20 atoms, 196 k-points, 5 steps) on 16 vCPUs (AMD EPYC), summing to 95 s.", "r²SCAN single point with band energies (20 atoms, 196 k-points, bands at 74 k-points, spin-polarised): 55 s on 16 vCPUs (AMD EPYC).", "Together these used 1.9 vCPU-hours."]}}